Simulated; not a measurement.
{"formula": "NiUSe3", "space_group": "Pnma", "property": "surface energy and work function", "of": {"face": "(1 1 1)", "terminations": ["2 Ni, with Se at 0.30 Å beneath it as cut", "Se, with Se at 0.18 Å, Se at 0.36 Å and USe at 0.95 Å beneath it as cut"]}, "method": {"name": "r²SCAN on a slab", "program": "dft"}, "notes": ["The cut breaks 8.0 Ni–Se (2.37 to 2.96 Å) and 8.0 U–Se (2.91 to 3.05 Å) bonds per nm², for the two new faces together.", "The slab's two sides differ, so its energy and stress are their means, and any pair of numbers is in the order of the terminations.", "The slab is bare and stoichiometric. A learned potential (PET-OMat) chose its cut and starting positions, from which r²SCAN relaxed it, with its middle held.", "The values leave out spin–orbit coupling.", "The remaining notes are on the crystal's structure and ground state.", "A partly filled 5f shell has several states in r²SCAN, and a calculation can end in one that is up to 0.1 eV per atom above the lowest, with another gap and another ranking of the magnetic orders.", "The ground state's moments on uranium are the spins alone, without the orbital moments that spin–orbit coupling brings. The real moments on uranium, and their order, may be quite different, or they may vanish.", "r²SCAN puts the filled 5f levels of uranium too high and the empty ones too low, which can close a gap, and then makes its magnetic order unreliable.", "r²SCAN can give a metal moments that are too large, or that the real one lacks, and can choose the wrong order."], "caution": "Some of these results are doubtful; see the notes after them.", "structure": {"cell": {"a": 7.921, "b": 8.762, "c": 6.157}, "sites": [["Ni", "4a", 0, 0, 0], ["U", "4c", 0.1232, 0.25, 0.4274], ["Se", "4c", 0.4567, 0.25, 0.6366], ["Se", "8d", 0.1571, 0.5485, 0.6797]], "relaxed_in": "r²SCAN", "starting_structure": "a calculated one from the Materials Project", "slab": {"atoms": 60, "thickness_A": 12.8, "surface_cell": {"a": 10.03, "b": 10.71, "gamma": 69.3}}}, "values": {"mean_surface_energy_J_per_m2": null, "work_function_eV": null}, "ground_state": {"method": "r²SCAN", "program": "dft", "energy_above_hull_meV_per_atom": 45, "magnetic_order": "ferromagnetic", "kind_of_order_is_decided_in_this_method": false}, "notes_on_the_results": {"notes": ["The slab, or the cell that it's set against, may not have kept the crystal's state of spins and orbitals. More than 3.5 Å below the face, neighbouring atoms move 0.5 Å against each other as the slab relaxes, so it may no longer be a piece of this crystal. So its figures are unreliable, and none is given as a value.", "The remaining notes are on the crystal's structure and ground state.", "Another structure of this formula, one built by analogy with a form of MnUSe₃, in space group Cmcm, lies 27 meV per atom below the crystal.", "The magnetic order is undecided, since the lowest states are too close to rank with confidence.", "The ground state's bands, in r²SCAN, touch or overlap only slightly, and that functional can close a real gap.", "Spin–orbit coupling takes the ground state's density of states at the Fermi level from 0.08 to 0.14 per eV per atom."], "on_the_method": {"known_error": "None applies, since it gives no value."}}, "run_times": {"this_property": ["The learned potential PET-OMat, first guess at the structure, which DFT may not use (20 atoms): 10 s on 4 vCPUs (AMD EPYC).", "The learned potential PET-OMat, screening and relaxations of candidate slabs, 4 runs (at most 96 atoms): from 65 s (1 face) to 7.0 min (12 faces) on 16 vCPUs (AMD EPYC), summing to 11 min.", "r²SCAN relaxation in a fixed cell, 5 runs (spin-polarised, cell with vacuum): from 6.9 min (60 atoms, 20 k-points, 7 steps) to 34 min (60 atoms, 16 k-points, 11 steps) on 16 vCPUs (Intel Xeon), summing to 93 min.", "r²SCAN single point, 8 runs (spin-polarised): from 2.6 min (20 atoms, 504 k-points) to 30 min (60 atoms, 36 k-points, cell with vacuum) on 16 vCPUs (Intel Xeon), summing to 95 min.", "Together these used 53 vCPU-hours.", "These runs were for 5 cuts of its faces together."]}}